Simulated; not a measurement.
{"formula": "GaAl3P4", "space_group": "P-43m", "property": "Seebeck coefficient against doping and temperature", "of": {"carriers": "electrons"}, "method": {"name": "Boltzmann equation at a constant relaxation time, on HSE06's bands with spin–orbit coupling, as our own script fitted them to its levels and r²SCAN's", "program": "The DFT code and BoltzTraP2 26.3.1"}, "notes": ["BoltzTraP2 interpolated the bands from 152 k-points that symmetry leaves distinct, and misses further points near the edges by about 1 meV.", "Each mass is that of one parabolic band with as many electrons and the same conductivity or Seebeck coefficient.", "While one sign of carrier conducts, the coefficient depends on how the relaxation time changes with energy, and not on its length. The second set of values has scattering in proportion to the density of states, which in doped crystals missed measurements by more, nearly always falling short, and sometimes had the wrong sign.", "Doping only moves the Fermi level in the static crystal's bands, which is crude at 10²¹ per cm³. Phonon drag and polarons are left out, and whether the crystal can be so doped or so heated isn't calculated.", "The remaining notes are on the crystal's structure and ground state.", "The gap in r²SCAN is typically 20 to 30% too narrow, by our tests."], "caution": "Some of these results are doubtful; see the notes after them.", "structure": {"cell": {"a": 5.474}, "sites": [["Ga", "1a", 0, 0, 0], ["Al", "3c", 0, 0.5, 0.5], ["P", "4e", 0.2502, 0.2502, 0.2502]], "relaxed_in": "r²SCAN", "starting_structure": "an ordered model of a disordered alloy, made by putting other elements into a structure from the Materials Project or the Crystallography Open Database and relaxing it with the learned potential PET-OMat"}, "values": {"net_doping_per_cm3": [1e+18, 1e+19, 1e+20, 1e+21], "seebeck_coefficient_microvolt_per_K": {"300 K": [-493, -297, -120, -35], "600 K": [-582, -385, -196, -69], "900 K": [-640, -442, -250, -101]}, "seebeck_coefficient_with_scattering_by_density_of_states_microvolt_per_K": {"300 K": [-450, -256, -87, -17], "600 K": [-534, -337, -151, -36], "900 K": [-585, -388, -197, -57]}, "conductivity_over_relaxation_time_1e18_per_ohm_m_s": {"300 K": [0.062, 0.62, 6.2, 57], "600 K": [0.061, 0.61, 6.0, 57], "900 K": [0.06, 0.6, 5.9, 57]}, "fermi_level_above_the_conduction_band_bottom_eV": {"300 K": [-0.08, -0.02, 0.07, 0.34], "600 K": [-0.22, -0.1, 0.04, 0.33], "900 K": [-0.38, -0.2, 0.0, 0.32]}, "conductivity_mass_in_electron_masses": {"300 K": [0.45, 0.45, 0.46, 0.49], "600 K": [0.46, 0.46, 0.47, 0.49], "900 K": [0.47, 0.47, 0.48, 0.49]}, "seebeck_mass_in_electron_masses": {"300 K": [1.0, 0.99, 0.97, 1.2], "600 K": [0.99, 0.99, 1.0, 1.2], "900 K": [1.0, 1.0, 1.1, 1.2]}, "highest_power_factor_over_relaxation_time_1e10_W_per_m_K2_s": {"300 K": 8.9, "600 K": 27, "900 K": 58}, "doping_at_that_power_factor_per_cm3": {"300 K": 7e+19, "600 K": 1e+21, "900 K": 1e+21}, "seebeck_coefficient_at_that_power_factor_microvolt_per_K": {"300 K": -140, "600 K": -69, "900 K": -101}, "with_a_coefficient_of_at_least_100_microvolt_per_K": {"highest_power_factor_over_relaxation_time_1e10_W_per_m_K2_s": {"600 K": 27}, "doping_at_that_power_factor_per_cm3": {"600 K": 4e+20}, "seebeck_coefficient_at_that_power_factor_microvolt_per_K": {"600 K": -102}}, "gap_of_these_bands_eV": 2.28}, "ground_state": {"method": "r²SCAN", "program": "dft", "energy_above_hull_meV_per_atom": 3, "magnetic_order": "none"}, "notes_on_the_results": {"notes": ["The bands are r²SCAN's, corrected by a fit to HSE06's own levels at 54 k-points. Near the edges the fit misses a point that is left out of it by about 1 meV, on average.", "The bands have a gap of 2.28 eV, against a gap of 1.92 eV in r²SCAN with spin–orbit coupling.", "Within 0.3 eV of their bottom, the conduction bands have minima at Γ (one valley, shared by 3 bands) and at Γ (one valley, 0.20 eV higher).", "The highest power factor is sought among the dopings of 10¹⁷ to 10²¹ per cm³ that give the coefficient the carriers' own sign, and leave the Fermi level within 0.5 eV of the gap. At 600 and 900 K it is still rising at one of those limits. At 600 K its coefficient is under 100 μV/K in size, so the carriers' own conduction of heat would leave a poor thermoelectric."], "on_the_method": {"known_error": "In our only tests with gaps over 1 eV in r²SCAN, on three oxides and TiCoSb, whose gaps reach 2.2 eV, it fell short of all 14 measured coefficients, typically by a third."}}, "run_times": {"this_property": ["r²SCAN+SOC single point with band energies, 4 runs (8 atoms, 54 k-points): from 8 s (bands at 7 k-points) to 16 s (bands at 19 k-points) on 4 vCPUs (AMD EPYC), summing to 43 s.", "r²SCAN+SOC single point with band energies, 2 runs (8 atoms, 54 k-points): 13 s (bands at 77 k-points) and 14 s (bands at 76 k-points) on 16 vCPUs (AMD EPYC).", "Gaussian-process model of a hybrid's correction to the bands, 3 runs: 1 to 2 s each on 4 vCPUs (AMD EPYC), summing to 4 s.", "HSE06+SOC single point with band energies, 2 runs (8 atoms, 32 k-points, light settings): 87 s (bands at 20 k-points) and 2.1 min (bands at 28 k-points) on 16 vCPUs (AMD EPYC).", "BoltzTraP2, band interpolation and Boltzmann transport (8 atoms, 28 bands, 152 irreducible k-points): 15 s on 4 vCPUs (AMD EPYC).", "BoltzTraP2, band interpolation and search for valleys (8 atoms, 28 bands, 152 irreducible k-points): 11 s on 4 vCPUs (AMD EPYC).", "Together these used 70 vCPU-minutes."]}}